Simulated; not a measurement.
{"formula": "ZnWO4", "space_group": "P2/c", "property": "cell", "units": {"volume": "Å³ per atom", "a": "Å", "b": "Å", "c": "Å", "β": "degrees"}, "notes": ["The measured volume is a single paper's, mostly at room temperature, and other papers' can differ from it by 1 or 2%.", "A calculated cell leaves out zero-point and thermal expansion, unless its method names them.", "The starting structure is a measured one from the Crystallography Open Database, with 12 atoms in the primitive cell.", "The ground states with a U are in PBE+U (U = 6.2 eV on W).", "A method without structure_from relaxed the crystal itself. Its time sums all of its runs on this crystal, with any search of magnetic orders. A method with structure_from starts from that ground state, whose runs its time leaves out, and so does one with relaxed_again_from, which then relaxes the crystal by its own method. Runs on elements and free atoms, which many crystals share, are mostly left out too. Machines differ, so like runs' times can differ severalfold. K-points are counted before symmetry."], "calculated": {"learned potentials": [{"method": "PET-MAD (a learned potential that was trained on r²SCAN), at its own relaxed structure and not DFT's", "program": "UPET 0.3.1; MACE 0.3.16; ASE 3.30", "calculation": "a look by learned potentials", "values": {"volume": 10.93}, "vCPU_hours": 0.83, "longest_run": "The learned potentials MACE-MPA-0, PET-MAD, PET-OMat and PET-OMATPES, relaxation in each (32 atoms): 97 s on 4 vCPUs (AMD EPYC)", "time_is_shared_with": ["PET-OMATPES"]}, {"method": "PET-OMATPES (a learned potential that was trained on r²SCAN), at its own relaxed structure and not DFT's", "program": "UPET 0.3.1; MACE 0.3.16; ASE 3.30", "calculation": "a look by learned potentials", "values": {"volume": 11.02}, "vCPU_hours": 0.83, "longest_run": "The learned potentials MACE-MPA-0, PET-MAD, PET-OMat and PET-OMATPES, relaxation in each (32 atoms): 97 s on 4 vCPUs (AMD EPYC)", "time_is_shared_with": ["PET-MAD"]}], "the local density approximation": [{"method": "LDA", "program": "our DFT code", "values": {"volume": 10.54, "a": 4.606, "b": 5.642, "c": 4.867, "β": 90.37}, "vCPU_hours": 0.058, "longest_run": "Our DFT code, LDA relaxation (12 atoms, 72 k-points, 9 steps): 21 s on 4 vCPUs (Intel Xeon)"}], "GGAs": [{"method": "AM05", "program": "VASP 6.6.1", "values": {"volume": 10.99, "a": 4.679, "b": 5.738, "c": 4.911, "β": 90.81}}, {"method": "BLYP", "program": "our DFT code", "values": {"volume": 11.82, "a": 4.782, "b": 5.942, "c": 4.994, "β": 91.32}, "vCPU_hours": 0.16, "longest_run": "Our DFT code, BLYP relaxation (12 atoms, 72 k-points, 14 steps): 39 s on 4 vCPUs (Intel Xeon)"}, {"method": "PBE", "program": "VASP 6.6.1", "values": {"volume": 11.39, "a": 4.735, "b": 5.815, "c": 4.965, "β": 90.83}}, {"method": "PBE", "program": "our DFT code", "values": {"volume": 11.39, "a": 4.733, "b": 5.826, "c": 4.956, "β": 90.93}, "vCPU_hours": 0.068, "longest_run": "Our DFT code, PBE relaxation (12 atoms, 72 k-points, 9 steps): 23 s on 4 vCPUs (Intel Xeon)"}, {"method": "PBEsol", "program": "our DFT code", "values": {"volume": 10.9, "a": 4.665, "b": 5.715, "c": 4.908, "β": 90.59}, "vCPU_hours": 0.057, "longest_run": "Our DFT code, PBEsol relaxation (12 atoms, 72 k-points, 7 steps): 19 s on 4 vCPUs (Intel Xeon)"}, {"method": "PBEsol", "program": "VASP 6.6.1", "values": {"volume": 10.92, "a": 4.667, "b": 5.716, "c": 4.911, "β": 90.6}}, {"method": "revPBE", "program": "our DFT code", "values": {"volume": 11.77, "a": 4.786, "b": 5.948, "c": 4.962, "β": 91.7}, "vCPU_hours": 0.14, "longest_run": "Our DFT code, revPBE relaxation (12 atoms, 72 k-points, 14 steps): 38 s on 4 vCPUs (Intel Xeon)"}, {"method": "RPBE", "program": "our DFT code", "caution": "Some of these results are doubtful; see the notes after them.", "values": {"volume": 14.89, "a": 4.92, "b": 7.512, "c": 4.86, "β": 95.91}, "vCPU_hours": 0.24, "longest_run": "Our DFT code, RPBE relaxation (12 atoms, 72 k-points, 33 steps): 1.8 min on 4 vCPUs (Intel Xeon)", "notes_on_the_results": {"notes": ["Its relaxation moved far from the starting structure, so its bonding may differ from the real crystal's."]}}, {"method": "PBEsol, at 300 K with vibrations, on the crystal relaxed again in that", "program": "Our DFT code; the learned potential PET-OMAD; the learned potential PET-MAD; the learned potential PET-OMat", "relaxed_again_from": "r²SCAN", "calculation": "quasi-harmonic phonons", "notes": ["Learned potentials only chose its wavevectors and screened its stability."], "values": {"volume": 11.03}, "details": {"volume": "and 10.90 without them"}, "vCPU_hours": 1.4, "longest_run": "Our DFT code, PBEsol single point (24 atoms, 54 k-points): 48 s on 4 vCPUs (Intel Xeon)"}], "GGAs with dispersion forces": [{"method": "BEEF-vdW", "program": "VASP 6.6.1", "values": {"volume": 11.53, "a": 4.753, "b": 5.862, "c": 4.968, "β": 90.9}}, {"method": "optB86b-vdW", "program": "VASP 6.6.1", "values": {"volume": 11.08, "a": 4.687, "b": 5.748, "c": 4.937, "β": 90.59}}, {"method": "optB88-vdW", "program": "VASP 6.6.1", "values": {"volume": 11.2, "a": 4.698, "b": 5.774, "c": 4.957, "β": 90.62}}, {"method": "PBE+D3", "program": "our DFT code", "values": {"volume": 11.14, "a": 4.696, "b": 5.766, "c": 4.939, "β": 90.63}, "vCPU_hours": 0.066, "longest_run": "Our DFT code, PBE+D3 relaxation (12 atoms, 72 k-points, 8 steps): 19 s on 4 vCPUs (Intel Xeon)"}, {"method": "rev-vdW-DF2", "program": "VASP 6.6.1", "values": {"volume": 11.12, "a": 4.692, "b": 5.758, "c": 4.941, "β": 90.61}}, {"method": "revPBE+D3", "program": "our DFT code", "values": {"volume": 11.17, "a": 4.7, "b": 5.773, "c": 4.943, "β": 90.63}, "vCPU_hours": 0.067, "longest_run": "Our DFT code, revPBE+D3 relaxation (12 atoms, 72 k-points, 8 steps): 21 s on 4 vCPUs (Intel Xeon)"}, {"method": "rVV10", "program": "VASP 6.6.1", "values": {"volume": 11.42, "a": 4.724, "b": 5.812, "c": 4.991, "β": 90.55}}, {"method": "vdW-DF-cx", "program": "VASP 6.6.1", "values": {"volume": 10.97, "a": 4.672, "b": 5.724, "c": 4.921, "β": 90.56}}, {"method": "vdW-DF2", "program": "VASP 6.6.1", "values": {"volume": 11.95, "a": 4.794, "b": 5.927, "c": 5.046, "β": 90.74}}, {"method": "vdW-DF3-opt2", "program": "VASP 6.6.1", "values": {"volume": 11.06, "a": 4.683, "b": 5.744, "c": 4.935, "β": 90.58}}], "meta-GGAs": [{"method": "LAK", "program": "VASP 6.6.1", "values": {"volume": 11.23, "a": 4.709, "b": 5.794, "c": 4.94, "β": 90.74}}, {"method": "MS2", "program": "VASP 6.6.1", "values": {"volume": 10.89, "a": 4.667, "b": 5.718, "c": 4.897, "β": 90.77}}, {"method": "revTPSS", "program": "VASP 6.6.1", "values": {"volume": 11.07, "a": 4.702, "b": 5.73, "c": 4.93, "β": 90.57}}, {"method": "r²SCAN", "program": "our DFT code", "values": {"volume": 10.96, "a": 4.675, "b": 5.725, "c": 4.912, "β": 90.57}, "vCPU_hours": 0.12, "longest_run": "Our DFT code, r²SCAN relaxation (12 atoms, 72 k-points, 8 steps): 29 s on 4 vCPUs (Intel Xeon)"}, {"method": "r²SCAN", "program": "VASP 6.6.1", "values": {"volume": 10.97, "a": 4.678, "b": 5.723, "c": 4.919, "β": 90.57}}, {"method": "r²SCAN", "program": "ABINIT 10.8.3", "values": {"volume": 10.98, "a": 4.677, "b": 5.726, "c": 4.919, "β": 90.53}}, {"method": "r²SCAN+D3", "program": "our DFT code", "values": {"volume": 10.85, "a": 4.659, "b": 5.701, "c": 4.903, "β": 90.48}, "vCPU_hours": 0.088, "longest_run": "Our DFT code, r²SCAN+D3 relaxation (12 atoms, 72 k-points, 5 steps): 19 s on 4 vCPUs (Intel Xeon)"}, {"method": "r²SCAN+D4", "program": "our DFT code", "values": {"volume": 10.87, "a": 4.661, "b": 5.705, "c": 4.904, "β": 90.49}, "vCPU_hours": 0.12, "longest_run": "Our DFT code, r²SCAN+D4 relaxation (12 atoms, 72 k-points, 7 steps): 32 s on 4 vCPUs (Intel Xeon)"}, {"method": "r²SCAN+rVV10", "program": "our DFT code", "values": {"volume": 10.84, "a": 4.656, "b": 5.697, "c": 4.902, "β": 90.47}, "vCPU_hours": 0.2, "longest_run": "Our DFT code, r²SCAN+rVV10 single point with band energies (12 atoms, 72 k-points, bands at 32 k-points): 28 s on 4 vCPUs (Intel Xeon)"}, {"method": "SCAN", "program": "VASP 6.6.1", "values": {"volume": 10.87, "a": 4.661, "b": 5.721, "c": 4.891, "β": 90.47}}, {"method": "r²SCAN, at 300 K with vibrations", "program": "Our DFT code; the learned potential PET-OMAD; the learned potential PET-MAD; the learned potential PET-OMat", "structure_from": "r²SCAN", "calculation": "quasi-harmonic phonons", "notes": ["Learned potentials only chose its wavevectors and screened its stability."], "values": {"volume": 11.08}, "details": {"volume": "and 10.96 without them"}, "vCPU_hours": 2.7, "longest_run": "Our DFT code, r²SCAN single point (24 atoms, 54 k-points): 61 s on 16 vCPUs (Intel Xeon)"}], "functionals with a Hubbard U": [{"method": "PBE+U", "program": "our DFT code", "values": {"volume": 11.4, "a": 4.737, "b": 5.807, "c": 4.976, "β": 91.03}, "vCPU_hours": 0.28, "longest_run": "Our DFT code, PBE+U relaxation (12 atoms, 72 k-points, 11 steps): 1.7 min on 4 vCPUs (Intel Xeon)"}], "hybrid functionals": [{"method": "B3LYP", "program": "our DFT code", "values": {"volume": 11.39, "a": 4.732, "b": 5.834, "c": 4.95, "β": 90.95}, "vCPU_hours": 0.93, "longest_run": "Our DFT code, B3LYP relaxation (12 atoms, 36 k-points, 10 steps): 2.5 min on 16 vCPUs (Intel Xeon)"}, {"method": "HSE06", "program": "our DFT code", "values": {"volume": 11.05, "a": 4.697, "b": 5.751, "c": 4.908, "β": 90.83}, "vCPU_hours": 0.87, "longest_run": "Our DFT code, HSE06 relaxation (12 atoms, 36 k-points, 7 steps): 2.0 min on 16 vCPUs (Intel Xeon)"}, {"method": "HSE06", "program": "VASP 6.6.1", "values": {"volume": 11.03, "a": 4.697, "b": 5.743, "c": 4.909, "β": 90.78}}, {"method": "HSE06+D3", "program": "our DFT code", "values": {"volume": 10.79, "a": 4.659, "b": 5.688, "c": 4.887, "β": 90.58}, "vCPU_hours": 1.1, "longest_run": "Our DFT code, HSE06+D3 relaxation (12 atoms, 36 k-points, 7 steps): 98 s on 16 vCPUs (Intel Xeon)"}, {"method": "HSEsol", "program": "our DFT code", "values": {"volume": 10.72, "a": 4.649, "b": 5.678, "c": 4.875, "β": 90.61}, "vCPU_hours": 0.84, "longest_run": "Our DFT code, HSEsol single point with band energies (12 atoms, 48 k-points, bands at 4 k-points): 1.7 min on 16 vCPUs (Intel Xeon)"}, {"method": "PBE0", "program": "our DFT code", "values": {"volume": 11.03, "a": 4.695, "b": 5.747, "c": 4.908, "β": 90.8}, "vCPU_hours": 1.5, "longest_run": "Our DFT code, PBE0 relaxation (12 atoms, 36 k-points, 7 steps): 4.3 min on 16 vCPUs (Intel Xeon)"}, {"method": "r²SCAN0", "program": "our DFT code", "values": {"volume": 10.8, "a": 4.661, "b": 5.692, "c": 4.886, "β": 90.59}, "vCPU_hours": 0.95, "longest_run": "Our DFT code, r²SCAN0 relaxation (12 atoms, 36 k-points, 6 steps): 1.8 min on 16 vCPUs (Intel Xeon)"}, {"method": "r²SCANh", "program": "our DFT code", "values": {"volume": 10.89, "a": 4.669, "b": 5.712, "c": 4.901, "β": 90.59}, "vCPU_hours": 0.59, "longest_run": "Our DFT code, r²SCANh relaxation (12 atoms, 36 k-points, 5 steps): 70 s on 16 vCPUs (Intel Xeon)"}]}, "without_a_value": [{"methods": ["r²SCAN-L in VASP"], "why": "Our set-up doesn't run it."}, {"methods": ["OFR2 in VASP"], "why": "Our set-up doesn't run it."}, {"methods": ["AFQMC on the volume, on r²SCAN in our DFT code"], "why": "It gave no result. Its electrons did not reach self-consistency in Hartree–Fock, or in PBEsol, which gives that its first guess."}]}